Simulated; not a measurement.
{"formula": "Lu2Sn2O7", "space_group": "Fd-3m", "property": "surface energy and band edges", "of": {"face": "(3 1 1)", "terminations": ["half a plane of O, with O at 0.11 Å beneath it as cut", "half a plane of O, with O at 0.34 Å beneath it as cut"]}, "method": {"name": "r²SCAN on a slab", "program": "dft"}, "notes": ["The cut leaves half of one plane on each side, and a face that ends in a whole plane can have very different values.", "The cut breaks 13.6 Lu–O (2.23 to 2.45 Å) and 10.2 Sn–O (2.04 Å) bonds per nm², for the two new faces together.", "The slab's two sides differ, so its energy and stress are their means, and any pair of numbers is in the order of the terminations.", "The slab is bare and stoichiometric. A learned potential (PET-OMat) chose its cut.", "The values leave out spin–orbit coupling.", "The remaining notes are on the crystal's structure and ground state.", "The gap in r²SCAN is typically 20 to 30% too narrow, by our tests."], "caution": "Some of these results are doubtful; see the notes after them.", "values": {"mean_surface_energy_J_per_m2": null, "ionisation_energy_eV": null, "electron_affinity_eV": null}, "structure": {"origin_choice": 2, "cell": {"a": 10.3}, "sites": [["Lu", "16c", 0, 0, 0], ["Sn", "16d", 0.5, 0.5, 0.5], ["O", "8a", 0.125, 0.125, 0.125], ["O", "48f", 0.4098, 0.125, 0.125]], "relaxed_in": "r²SCAN", "starting_structure": "a calculated one from the Materials Project", "slab": {"atoms": 132, "thickness_A": 18.6, "surface_cell": {"a": 7.28, "b": 12.62, "gamma": 106.8}}}, "ground_state": {"method": "r²SCAN", "program": "dft", "energy_above_hull_meV_per_atom": 0, "magnetic_order": "none"}, "notes_on_the_results": {"notes": ["As cut, the slab has an electric field inside, from a polar cut or from charge that passes between its sides, and it wasn't relaxed. Another termination of this face needn't have one. Such a field tilts a slab's levels, and makes its energy depend on its thickness. So its figures are unreliable, and none is given as a value."], "on_the_method": {"known_error": "None applies, since it gives no value."}}, "run_times": {"this_property": ["The learned potential PET-OMat, first guess at the structure, which DFT may not use (22 atoms): 11 s on 4 vCPUs (AMD EPYC).", "The learned potential PET-OMat, screening and relaxations of candidate slabs, 5 runs: from 82 s (at most 128 atoms, 1 face) to 6.9 min (at most 128 atoms, 7 faces) on 16 vCPUs, summing to 16 min.", "r²SCAN single point, 25 runs: from 20 s (66 atoms, 6 k-points, cell with vacuum) to 19 min (176 atoms, 32 k-points, cell with vacuum) on 16 vCPUs, summing to 1.9 h.", "r²SCAN single point, 4 runs: from 12 s (22 atoms, 45 k-points) to 29 s (44 atoms, 30 k-points) on 4 vCPUs (AMD EPYC), summing to 80 s.", "r²SCAN single point (132 atoms, 40 k-points, cell with vacuum): 8.0 min on 32 vCPUs (AMD EPYC).", "r²SCAN relaxation in a fixed cell, 6 runs (cell with vacuum): from 42 s (66 atoms, 6 k-points, 6 steps) to 24 min (176 atoms, 15 k-points, 8 steps) on 16 vCPUs (AMD EPYC), summing to 36 min.", "HSE06 single point (22 atoms, 3×3×3 k-mesh): 18 s on 16 vCPUs (Intel Xeon).", "r²SCAN single point with band energies (22 atoms, 3×3×3 k-mesh, bands at 1 k-point): 6 s on 4 vCPUs (AMD EPYC).", "HSE06 single point (110 atoms, 6 k-points, cell with vacuum): 2.9 h on 32 vCPUs (Intel Xeon).", "HSE06 single point (66 atoms, 6 k-points, cell with vacuum): 88 min on 16 vCPUs (AMD EPYC).", "Together these used 163 vCPU-hours.", "These runs were for 7 cuts of its faces together."]}}